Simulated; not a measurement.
{"film": "NiAl", "face": "NiAl(110)", "precursor": "NiCp(NO)", "co_reactants": ["Al(CH3)3", "H2"], "abbreviations": {"CpH": "cyclopentadiene, C5H6", "Cp": "cyclopentadienyl, C5H5"}, "about": "A calculated cycle of thermal atomic layer deposition (ALD), in growth on one face of the film itself, so it says nothing of nucleation on another material. Its values are calculated, and use a measurement only where they say so. The precursor and the process may never have been tried, and volatility wasn't calculated. * marks an adsorbed species, (g) a gas and (s) a solid. Formulas show which atoms are joined, and no multiple bonds.", "caveat": "In rev-vdW-DF2's tests of this slab with Cl, CO and an adatom, a finer k-mesh than the energies' moved an energy of adsorption by up to 0.02 eV (1.2%), a wider cell (where the site was the same) by 0.01 eV (1.1%), and more held layers by 0.04 eV (2.9%), where the percentages are of those energies' mean size.", "series": ["Thermal ALD on NiAl(110) with Al(CH3)3 and then H2, in which the metal's precursor changes", "Thermal ALD on NiAl(110) from NiCp(NO), in which the co-reactant changes", "Thermal ALD from NiCp(NO) and Al(CH3)3 and then H2, in which the film or its face changes"], "conditions": "NiCp(NO) at 10 Pa for 2 s, then Al(CH3)3 at 100 Pa for 10 s, then H2 at 100 Pa for 10 s, each followed by 5 s in vacuum. Single Al(CH3)3 units are in equilibrium with larger molecules, which are taken to land as such units with no barrier.", "method": {"slab": "The slab was cut from the crystal at rev-vdW-DF2's lattice (a = 2.881 Å), and is 6.2 Å thick, with its lowest 50% of atoms held and Al and Ni outermost. In rev-vdW-DF2 it had the lowest surface energy of 8 endings of 5 low-index faces that aren't polar, each in its smallest cell, at chemical potentials midway between those of the film's equilibria with its two neighbouring solids.", "dft": "Plane-wave PAW DFT in our DFT code. Each adsorbed fragment and each step was calculated alone on a slab about 11 to 14 Å wide. Learned potentials proposed poses and paths, and rev-vdW-DF2 gave the structures and the adsorbates' harmonic vibrations. r²SCAN+rVV10, optB88-vdW and RPBE are single points on those. optB88-vdW is close kin to rev-vdW-DF2, so their agreement shows little. RPBE has no dispersion, and can leave a molecule unbound on those structures, which acts as a false barrier to its landing, so its kinetics means little for bulky precursors.", "network": "The steps were listed by rule: the loss of each ligand, the scissions of small fragments, chosen transfers of H and of ligands, and the ways to volatile products. A step outside that list may be faster. A metal complex or silane that any of our cycles doses is taken only in the pose in which it lands, even where a step makes it on the face. Some have a form that is lower by 0.2 to about 2 eV, so such a step can be far too slow. A larger ligand breaks down only by the one or two routes that a rough search with the learned potential PET-MAD found easiest, and takes H in one order. That choice matters: for one Ru precursor, adding other cycles' carbon fragments cut the growth 7 to 600 times, and the precursor's own deposition thousands of times. The co-reactant by itself runs on all this cycle's steps, which depend on the precursor's ligands, so its own deposit, and whether growth counts as self-limited, can differ greatly between cycles on one face.", "rates": "Harmonic transition-state theory, on the adsorbates' own modes less a saddle's lowest, with those under 50 cm⁻¹ raised to that, and ideal gases with their full entropy. There's no tunnelling, and equivalent paths count once. Diffusion and a molecule's landing in its adsorbed state are assumed to have no barrier. An atom joins or leaves a solid, with no barrier, as a bare adatom. On a flat face a lone one usually lies well above the solid, so the last ligand may leave more easily at a real step or island. A metal atom can also do so with one of the face's O, as at a kink, and in a further run with one halogen. Either can give etching, which may or may not be real. Where DFT's layers of a compound film's own elements, or of Al or Zn, gather into islands, atoms also pass straight between those and the solids, which can speed etching as well as growth, though a step's values are a lone adatom's. Other atoms first have to leave theirs.", "simulation": "Our own mean-field rate equations, with 15 sites a nm² and nothing fitted to measurements, ran from the clean face for up to 100 cycles. Residues can go on building up for thousands, so even a growth that isn't marked as still changing may later fall, or stop. By-products never return, one with a metal, Si or B but no C or H leaves no faster than its vapour pressure in that functional allows (where it isn't also a reactant, and the calculated solids and 100 Pa of O2 can make it up; RPBE's is often many powers of ten above the others', and can give false etching), and the face keeps its structure. In a cycle, residues stay on top and block the face, and a solid that their chemical potentials favour is only noted. The precursor was also run by itself, on the steps that all its cycles on this face share, and once more with its metal's carbides, nitrides, oxides and phosphides free to grow and one atomic layer of the film within reach. Any carbon of its own can also become graphite, with no barrier, in a third such run, and in no other. In those three its own O, and its N except on a nitride, are crowded as its other fragments are. No other solid has a surface of its own, so the model can miss the growth of an oxide that ends a real window. The cycles ended sooner only where they repeated exactly, or were very slow to integrate. Any others are marked as still changing if their deposit varied by over 5% plus 0.005 atoms a nm² in the last 30, unless they swing. A swing's mean can depend on the time steps. The metal and each calculated compound of the film's two elements can grow, with no barrier to nucleation or to mixing, though a bare metal atom reaches a compound only through its pure solid, and one atomic layer of the earlier film can react in each cycle, or in the whole of a reactant's run by itself. Many windows rest on that depth. Bare foreign adatoms that are under 1e-20 a site name no solid, unless the face also holds islands of them, or bare carbon chains.", "crowding": "A fragment's binding weakens as in DFT's layers of it, or of one with the same two or more atoms other than H, and steeply beyond the densest, which a small cell can make too sharp for a large ligand. Any other, and NH3, is raised by the layer's spreading pressure times its van der Waals footprint, and if it's volatile by at most its binding. Any attraction in DFT's layers is left out, unless single atoms gather into islands. A gas with a calculated vapour pressure counts as volatile above 1e-4 Pa, a sharp switch that can itself start or stop the growth. Only this cycle's own layers lend their curves, so another cycle on this face may crowd the same fragment differently. A molecule that may lie on top of the layer takes almost no room, so one that evaporates slowly can pile up past a layer. A metal complex's saddle is raised as its reactants are, and any other by the mean of its two sides. There are no hydrogen bonds between unlike species, so NH3 and H2O are hindered too much. In 5678 of our rev-vdW-DF2 calculations of a fragment or a saddle in a layer of another, made after this rule was chosen, the mean rise was 0.52 eV, and 0.80 eV by this rule, whose mean error was 0.50 eV (77% of the rises' mean size). 40% of those layers were of O, CO, Cl or F, and 75% on pure metals. A full layer can jam, since a step's products need their whole size in it, which can give a false lack of growth. Growth can be very sensitive to those sizes: making one residue 7% smaller cut one cycle's a hundredfold, and giving fragments that differ only in H their own sizes, in place of one, moved some onsets by over 200 K, in several functionals alike. The model also assumes that H crowds only H, that bare metal atoms crowd only each other, that a co-reactant's own O, N, halogen, Si, B, Al or Zn species crowd only each other (but for O beside a halide or oxide precursor), and that all the rest crowd each other. In DFT's layers those groups do crowd each other. The assumption stands in for a real layer's defects and for reactions on top of it, so the groups' amounts can add up to more than a real face holds. One further run has a single group. Where a layer was calculated in two cells, and its lone fragment binds more strongly in the wider one than in the narrower, that gain is left out, as is any smaller repulsion."}, "checks_against_measurements": ["This model missed our pass mark against published processes (70% of each outcome right, and temperatures within 50 K, better than guessing their median and 75% in order). So did an earlier version, whose cases guided its changes. It ran at its own doses, on flat faces, and is fitted to no case, but wasn't built blind to any. Growth counted, self-limited or not, at any temperature that the paper tried, unless one foreign solid stayed favoured. The figures are rev-vdW-DF2's. Its new cases are too few for a pass. Of 6 processes that grew the metal, it grew it in 3, but all of those are just old cases with one more dose. In 6 that grew an oxide or a nitride, it grew no metal, but nothing else either. For 7 precursors, its temperatures of decomposition were a mean 219 K from the published ones (42% of the absolute temperature; +162 K with its sign), or 120 K (23%; +40 K) if their carbon can become graphite, against 85 K for guessing their median. Many of the published ones are only upper bounds, and one is disputed. On the old cases, which are no test of the changes, it grew the metal in 19 of the 24 that did (RPBE in 4, and rev-vdW-DF2 in 2 if every adsorbate crowds every other), and wrongly in 3 of the 11 that didn't. It was off by 78 K (16%; +58 K) in 18 lowest reported temperatures of growth, against 47 K for guessing, and by 267 K (50%; +255 K) in 8 of decomposition, or 126 K (24%; +37 K) with graphite, against 86 K. Temperatures outside 50 to 650 °C count as those ends, and without graphite 9 of the 15 precursors didn't decompose below 650 °C. Most of the processes that grew the metal burn the ligands of Ru, Rh or Ir, and none confirms the model's growth from a chloride, or of a silicide or an aluminide.", "Against the tabulated enthalpies of 26 whole reactions of 12 precursors (halides, carbonyls and RuO₄), for each molecule of precursor, the mean absolute error was 1.57 eV (47% of the mean size) in rev-vdW-DF2, 1.59 (47%) in r²SCAN+rVV10, 1.94 (57%) in optB88-vdW and 1.76 (52%) in RPBE. Every one was too far uphill in every method, so the methods' spread doesn't show this error. VASP repeated three of them in all but RPBE, and was a further 0.05 to 0.36 eV uphill (2% to 13% of the error). In rev-vdW-DF2, 93 differences between them of over 0.3 eV (5.1 on average) were 15% off, and 95% had the right sign. So rev-vdW-DF2 missed our pass mark (0.5 eV and 15%). For 3 that burn two precursors' ligands, the mean absolute error was 5.53 eV (8.9% of the mean size) in rev-vdW-DF2, 4.46 (7.1%) in r²SCAN+rVV10, 5.67 (9.1%) in optB88-vdW and 4.88 (7.8%) in RPBE. So rev-vdW-DF2 missed our pass mark (the same).", "Against 15 barriers of small molecules on Ru, Rh, Ir and NiAl, derived from measurements (three are those of functionals that match molecular beams, one of them RPBE), the mean absolute error was 0.41 eV (46% of the mean size) in rev-vdW-DF2, 0.50 (55%) in r²SCAN+rVV10, 0.35 (39%) in optB88-vdW and 0.16 (18%) in RPBE. On average rev-vdW-DF2 put the 7 from the gas 0.56 eV (77%) too low, the 5 splittings on the surface 0.29 eV (31%) too low and the 3 recombinations 0.28 eV (22%) too high. In rev-vdW-DF2, 29 differences between them of over 0.2 eV (0.87 on average) were 58% off, and 86% had the right sign. So rev-vdW-DF2 missed our pass mark (0.2 eV and 25%, with differences under 50% off and 85% right in sign). RPBE met it. Trends between faces are barely tested. No measured case had a halogen, a precursor or a large ligand, or was on Mo or a silicide.", "Against 9 binding energies of H, O and small molecules on Ru, Rh and Ir, derived from measurements, the mean absolute error was 0.33 eV (29% of the mean size) in rev-vdW-DF2, 0.49 (43%) in r²SCAN+rVV10, 0.33 (29%) in optB88-vdW and 0.29 (25%) in RPBE. In rev-vdW-DF2, all of them were too strong. RPBE's error is mostly that of NH₃ and two alkanes, which it binds too weakly or not at all. In rev-vdW-DF2, 7 differences between them of over 0.2 eV (0.61 on average) were 25% off, and 100% had the right sign. So rev-vdW-DF2 missed our pass mark (0.2 eV and 25%, with differences under 50% off and 85% right in sign). Trends between faces are barely tested. No measured case had a halogen, a precursor or a large ligand, or was on Mo or a compound."], "this_network": {"fragments": 90, "steps": {"with a saddle": 121, "with no saddle on their lowest proposed path": 5, "dropped, since a fragment of theirs falls apart by itself": 1}, "layers": 21}, "how_steps_are_given": "Each functional's list is the reaction energy and the barrier (electronic, in eV), and log10 of the rate constant per second at 200, 300 and 400 °C. All are for the bare face, and count from reactants that lie apart, so crowding changes them. A rate is the constant times each reactant's coverage, and a landing's is for one site at its dose's pressure. The bonds and the prefactor are rev-vdW-DF2's, and the prefactor goes with the electronic barrier at 300 °C. The lists of fastest steps rank only scissions, chosen transfers and desorption, and not additions or most other reverse steps, which may be faster.", "cycle": {"simulation": "rev-vdW-DF2's at 425 °C", "outcome": "growth, off the film's composition, with solid Al2O3 favoured; the deposit rises steeply with a longer dose of Al(CH3)3, to several layers", "its last cycle's balance for each Ni atom, to two figures, without traces but with side reactions, which an endless supply of gas can make huge": "NiCp(NO)(g) + 29 Al(CH3)3(g) → 0.054 Ni2Al3(s) + 0.016 Ni3Al4(s) + 0.84 NiAl3(s) + 19 Al(s) + 2 AlCp(g) + 5.5 AlH(CH3)2(g) + 0.67 CH3CCH(g) + 1.8 C2H2(g) + 0.92 HCN(g) + 0.47 CO(g) + 8.4 H2(g) + 64 CH3(g) + 0.43 CH4(g) + 0.058 NH3(g) + 0.52 H2O(g)", "route": "One closed route along that cycle's net flows, for one unit of NiAl3. Others run beside it, so its net reaction needn't be the balance. On balance this route takes up no H2.", "net": {"reaction": "NiCp(NO)(g) + 4 Al(CH3)3(g) → NiAl3(s) + AlCp(g) + HCN(g) + CO(g) + 5/2 H2(g) + 10 CH3(g)", "electronic energy, and free energy at 200, 300 and 400 °C with each gas at 1 bar, in eV": {"rev-vdW-DF2": [18.39, 10.62, 9.29, 7.97], "r²SCAN+rVV10": [17.12, 9.36, 8.03, 6.7], "optB88-vdW": [18.29, 10.53, 9.19, 7.87], "RPBE": [17.26, 9.49, 8.16, 6.84]}, "agreement": "The functionals agree on the sign at 300 °C, where they differ by up to 1.26 eV, or 15% of its mean size.", "by_other_methods": {"about": "Enthalpy at 298 K, partly from measurement. The gases and the solid's free atoms are in each method, in Gaussians, with rev-vdW-DF2's vibrations. The atoms condense by their elements' measured enthalpies of sublimation (CRC Handbook, 2000), and a compound forms from its elements in rev-vdW-DF2. It has no spin–orbit coupling, whose lowering of a heavy atom would put deposition further downhill. No rate or simulation uses it. Against the tabulated enthalpies of 12 reductions of gaseous halides and oxides by H₂, the mean absolute error was 0.46 eV (20% of the mean size) in ωB97M-V, 0.55 (23%) in ωB97M(2) and 0.35 (15%) in CCSD(T). So ωB97M-V missed our pass mark (0.5 eV and 15%). On the 26 reactions by which the slabs' methods were checked, the mean absolute error was 0.72 eV (21% of the mean size) in ωB97M-V, 0.85 (25%) in ωB97M(2) and 0.32 (9.4%) in CCSD(T). On the 3 that burn ligands, the mean absolute error was 1.68 eV (2.7% of the mean size) in ωB97M-V, 1.68 (2.7%) in ωB97M(2) and 0.32 (2.1%) in CCSD(T) (on the 1 that gave a value). No scored case had Rh or Ir. The double hybrid ωB97M(2) can break down on Ni and Co complexes: it gives 4.0 eV for Ni(CO)4 → Ni + 4 CO, over twice CCSD(T)'s 1.9. No scored case had Co.", "enthalpy_at_25_°C_eV": {"CCSD(T)": 16.44, "ωB97M-V": 15.94, "ωB97M(2)": 17.61}}}, "doses": [{"dose": "NiCp(NO)", "sum": "Al(s) + NiCp(NO)(g) + 3 Al* → NiAl3(s) + AlCp(g) + N* + O*", "steps": [{"step": "NiCp(NO)(g) → NiCp(NO)*", "rev-vdW-DF2": [-2.1, 0.0, 3.8, 3.8, 3.7], "r²SCAN+rVV10": [-2.5, 0.0, 3.8, 3.8, 3.7], "optB88-vdW": [-2.23, 0.0, 3.8, 3.8, 3.7], "RPBE": [-0.57, 0.0, 3.8, 3.8, 3.4]}, {"step": "NiCp(NO)* → Ni(Cp)* + NO*", "rev-vdW-DF2": [0.05, 0.6, 7.1, 8.2, 8.9], "r²SCAN+rVV10": [0.05, 0.63, 6.7, 7.8, 8.7], "optB88-vdW": [0.06, 0.61, 6.9, 8.0, 8.8], "RPBE": [0.17, 0.66, 6.5, 7.6, 8.5], "bonds_at_the_saddle": "Ni–N 2.65 Å", "log10_prefactor": 13.4}, {"step": "Ni(Cp)* → Ni* + (Cp)*", "rev-vdW-DF2": [1.39, 1.74, -5.3, -2.1, 0.1], "r²SCAN+rVV10": [1.48, 1.93, -7.4, -3.9, -1.4], "optB88-vdW": [1.47, 1.74, -5.3, -2.2, 0.0], "RPBE": [1.8, 2.07, -8.8, -5.1, -2.4], "bonds_at_the_saddle": "Ni–C 2.98 Å", "log10_prefactor": 13.1}, {"step": "NO* → N* + O*", "rev-vdW-DF2": [-2.55, 0.24, 10.4, 10.8, 11.1], "r²SCAN+rVV10": [-2.72, 0.28, 9.9, 10.4, 10.8], "optB88-vdW": [-2.67, 0.19, 10.9, 11.2, 11.5], "RPBE": [-2.45, 0.35, 9.1, 9.8, 10.2], "bonds_at_the_saddle": "N–O 1.76 Å", "log10_prefactor": 12.9}, {"step": "Al(s) → Al*", "reaction_energy_eV": {"rev-vdW-DF2": 0.18, "r²SCAN+rVV10": 0.28, "optB88-vdW": 0.12, "RPBE": 0.33}}, {"step": "Ni* → Ni(s)", "reaction_energy_eV": {"rev-vdW-DF2": -0.96, "r²SCAN+rVV10": -1.2, "optB88-vdW": -0.92, "RPBE": -0.87}}, {"step": "1/3 Ni(s) + Al* → 1/3 NiAl3(s)", "times": "3", "reaction_energy_eV": {"rev-vdW-DF2": -0.74, "r²SCAN+rVV10": -0.82, "optB88-vdW": -0.7, "RPBE": -0.86}}, {"step": "Al(CH3)(Cp)* → Al(Cp)* + CH3*", "rev-vdW-DF2": [-0.1, 0.3, 8.5, 9.1, 9.5], "r²SCAN+rVV10": [-0.36, 0.26, 9.0, 9.5, 9.8], "optB88-vdW": [0.05, 0.34, 8.1, 8.8, 9.2], "RPBE": [-0.19, 0.28, 8.8, 9.3, 9.7], "bonds_at_the_saddle": "Al–C 2.56 Å", "log10_prefactor": 11.7}, {"step": "Al(Cp)* → AlCp(g)", "rev-vdW-DF2": [2.35, 2.35, -7.9, -3.7, -0.9], "r²SCAN+rVV10": [2.86, 2.86, -13.4, -8.3, -4.7], "optB88-vdW": [2.29, 2.29, -7.3, -3.2, -0.4], "RPBE": [1.71, 1.71, -1.1, 1.9, 3.9], "log10_prefactor": 16.9}, {"step": "Al* + CH3* → Al(CH3)*", "rev-vdW-DF2": [-1.26, 0.21, 10.9, 11.3, 11.6], "r²SCAN+rVV10": [-1.33, 0.36, 9.3, 10.0, 10.5], "optB88-vdW": [-1.33, 0.13, 11.7, 12.0, 12.1], "RPBE": [-1.63, 0.18, 11.2, 11.5, 11.8], "bonds_at_the_saddle": "Al–C 3.02 Å", "log10_prefactor": 13.1}, {"step": "Al(CH3)* + (Cp)* → Al(CH3)(Cp)*", "rev-vdW-DF2": [0.17, 0.34, 8.8, 9.4, 9.9], "r²SCAN+rVV10": [0.38, 0.42, 7.9, 8.7, 9.2], "optB88-vdW": [-0.02, 0.28, 9.3, 9.9, 10.3], "RPBE": [-0.1, 0.34, 8.7, 9.4, 9.8], "bonds_at_the_saddle": "Al–C 3.07 Å", "log10_prefactor": 12.4}]}, {"dose": "Al(CH3)3", "sum": "4 Al(CH3)3(g) + N* + O* → Al(s) + 3 Al* + HCN(g) + CO(g) + 5/2 H2(g) + 10 CH3(g)", "steps": [{"step": "Al(CH3)3(g) → Al(CH3)3*", "times": "4", "rev-vdW-DF2": [-0.91, 0.0, 5.0, 4.9, 4.9], "r²SCAN+rVV10": [-1.08, 0.0, 5.0, 4.9, 4.9], "optB88-vdW": [-0.93, 0.0, 5.0, 4.9, 4.9], "RPBE": [0.05, 0.05, -0.9, -0.6, -0.3]}, {"step": "Al(CH3)3* → Al(CH3)2* + CH3*", "times": "4", "rev-vdW-DF2": [-0.11, 0.13, 11.9, 12.1, 12.2], "r²SCAN+rVV10": [-0.26, 0.06, 12.5, 12.6, 12.7], "optB88-vdW": [0.0, 0.21, 11.0, 11.4, 11.6], "RPBE": [-0.08, 0.19, 11.2, 11.6, 11.8], "bonds_at_the_saddle": "Al–C 2.90 Å", "log10_prefactor": 13.2}, {"step": "Al(CH3)2* → Al(CH3)* + CH3*", "times": "4", "rev-vdW-DF2": [0.25, 0.42, 7.2, 8.0, 8.5], "r²SCAN+rVV10": [0.08, 0.36, 7.8, 8.5, 8.9], "optB88-vdW": [0.37, 0.45, 6.8, 7.7, 8.2], "RPBE": [0.39, 0.56, 5.7, 6.7, 7.4], "bonds_at_the_saddle": "Al–C 3.01 Å", "log10_prefactor": 11.7}, {"step": "Al(CH3)* → Al* + CH3*", "times": "4", "rev-vdW-DF2": [1.26, 1.47, -3.4, -0.7, 1.2], "r²SCAN+rVV10": [1.33, 1.69, -5.6, -2.5, -0.4], "optB88-vdW": [1.33, 1.47, -3.3, -0.6, 1.3], "RPBE": [1.63, 1.81, -6.9, -3.6, -1.3], "bonds_at_the_saddle": "Al–C 3.02 Å", "log10_prefactor": 12.3}, {"step": "CH3* → CH2* + H*", "times": "2", "rev-vdW-DF2": [0.4, 0.87, 5.1, 6.5, 7.5], "r²SCAN+rVV10": [0.36, 0.89, 5.0, 6.4, 7.5], "optB88-vdW": [0.43, 0.92, 4.6, 6.1, 7.2], "RPBE": [0.53, 0.96, 4.2, 5.8, 6.9], "bonds_at_the_saddle": "C–H 1.88 Å", "log10_prefactor": 14.2}, {"step": "CH2* → CH* + H*", "times": "2", "rev-vdW-DF2": [-0.35, 0.29, 10.6, 11.1, 11.4], "r²SCAN+rVV10": [-0.42, 0.27, 10.8, 11.2, 11.5], "optB88-vdW": [-0.31, 0.34, 10.1, 10.6, 11.0], "RPBE": [-0.32, 0.3, 10.5, 11.0, 11.3], "bonds_at_the_saddle": "C–H 1.61 Å", "log10_prefactor": 13.6}, {"step": "CH3* → CH3(g)", "times": "10", "rev-vdW-DF2": [1.69, 1.69, -0.5, 2.4, 4.4], "r²SCAN+rVV10": [1.69, 1.69, -0.6, 2.4, 4.4], "optB88-vdW": [1.59, 1.59, 0.5, 3.3, 5.2], "RPBE": [1.12, 1.12, 5.5, 7.4, 8.7], "log10_prefactor": 17.2}, {"step": "CH* → C* + H*", "times": "2", "rev-vdW-DF2": [0.27, 1.14, 2.3, 4.2, 5.6], "r²SCAN+rVV10": [0.14, 1.1, 2.8, 4.7, 6.0], "optB88-vdW": [0.32, 1.2, 1.7, 3.8, 5.2], "RPBE": [0.41, 1.28, 0.9, 3.1, 4.6], "bonds_at_the_saddle": "C–H 1.72 Å", "log10_prefactor": 14.3}, {"step": "C* + N* → CN*", "rev-vdW-DF2": [-0.17, 1.73, -5.2, -2.0, 0.3], "r²SCAN+rVV10": [-0.13, 1.91, -7.2, -3.6, -1.1], "optB88-vdW": [-0.14, 1.73, -5.2, -2.0, 0.2], "RPBE": [-0.37, 1.63, -4.1, -1.1, 1.0], "bonds_at_the_saddle": "C–N 2.01 Å", "log10_prefactor": 13.2}, {"step": "CN* + H* → HCN*", "rev-vdW-DF2": [0.02, 1.04, 1.9, 3.8, 5.2], "r²SCAN+rVV10": [0.13, 1.22, -0.1, 2.2, 3.8], "optB88-vdW": [0.0, 1.04, 1.8, 3.7, 5.1], "RPBE": [-0.01, 1.07, 1.5, 3.5, 4.9], "bonds_at_the_saddle": "C–H 1.45 Å", "log10_prefactor": 12.9}, {"step": "HCN* → HCN(g)", "rev-vdW-DF2": [1.23, 1.23, 4.2, 6.4, 7.9], "r²SCAN+rVV10": [1.52, 1.52, 1.1, 3.8, 5.7], "optB88-vdW": [1.16, 1.16, 4.9, 7.0, 8.4], "RPBE": [0.42, 0.42, 12.9, 13.1, 13.1], "log10_prefactor": 17.2}, {"step": "C* + O* → CO*", "rev-vdW-DF2": [0.24, 1.81, -5.9, -2.6, -0.2], "r²SCAN+rVV10": [0.36, 1.94, -7.3, -3.7, -1.2], "optB88-vdW": [0.36, 1.89, -6.8, -3.3, -0.8], "RPBE": [-0.26, 1.78, -5.6, -2.3, 0.0], "bonds_at_the_saddle": "C–O 1.81 Å", "log10_prefactor": 13.3}, {"step": "CO* → CO(g)", "rev-vdW-DF2": [1.29, 1.29, 2.7, 4.9, 6.4], "r²SCAN+rVV10": [1.47, 1.47, 0.7, 3.3, 5.0], "optB88-vdW": [1.23, 1.23, 3.2, 5.3, 6.8], "RPBE": [0.92, 0.92, 6.5, 8.0, 9.1], "log10_prefactor": 16.2}, {"step": "2 H* → H2*", "times": "5/2", "note": "Its top is the highest of several saddles.", "rev-vdW-DF2": [0.57, 0.78, 5.4, 6.9, 7.9], "r²SCAN+rVV10": [0.86, 0.87, 4.4, 6.1, 7.3], "optB88-vdW": [0.44, 0.78, 5.5, 7.0, 8.0], "RPBE": [0.36, 0.74, 5.8, 7.3, 8.3], "bonds_at_the_saddle": "H–H 1.26 Å", "log10_prefactor": 13.8}, {"step": "H2* → H2(g)", "times": "5/2", "rev-vdW-DF2": [0.04, 0.04, 11.8, 11.7, 11.6], "r²SCAN+rVV10": [0.04, 0.04, 11.8, 11.7, 11.6], "optB88-vdW": [0.05, 0.05, 11.6, 11.6, 11.5], "RPBE": [-0.01, 0.0, 12.3, 12.1, 11.9], "log10_prefactor": 12.0}, {"step": "Al* → Al(s)", "reaction_energy_eV": {"rev-vdW-DF2": -0.18, "r²SCAN+rVV10": -0.28, "optB88-vdW": -0.12, "RPBE": -0.33}}]}]}, "competing_reactions": {"fastest_steps_of_each_reactant_and_ligand": {"NiCp(NO)*": [{"step": "NiCp(NO)* → Ni(Cp)* + NO*", "values": "as above"}, {"step": "NiCp(NO)* → Ni(cyclo[CCHCHCHCH])(NO)* + H*", "rev-vdW-DF2": [0.67, 1.54, -2.0, 0.6, 2.4], "r²SCAN+rVV10": [0.65, 1.52, -1.8, 0.7, 2.5], "optB88-vdW": [0.72, 1.66, -3.3, -0.5, 1.4], "RPBE": [0.89, 1.88, -5.6, -2.4, -0.2], "bonds_at_the_saddle": "C–H 1.69 Å", "log10_prefactor": 14.1}, {"step": "NiCp(NO)* → NiCp(NO)(g)", "rev-vdW-DF2": [2.1, 2.1, -4.4, -0.6, 2.1], "r²SCAN+rVV10": [2.5, 2.5, -8.6, -4.1, -0.9], "optB88-vdW": [2.23, 2.23, -5.7, -1.7, 1.1], "RPBE": [0.57, 0.57, 11.9, 12.9, 13.1], "log10_prefactor": 17.9}], "Al(CH3)3*": [{"step": "Al(CH3)3* → Al(CH3)2* + CH3*", "values": "as above"}, {"step": "Al(CH3)3* → Al(CH3)3(g)", "rev-vdW-DF2": [0.91, 0.91, 8.6, 10.2, 11.2], "r²SCAN+rVV10": [1.08, 1.08, 6.8, 8.6, 9.9], "optB88-vdW": [0.93, 0.93, 8.4, 10.0, 11.0], "RPBE": [-0.05, 0.0, 13.0, 13.1, 13.1], "log10_prefactor": 18.2}], "H2*": [{"step": "H2* → H2(g)", "values": "as above"}, {"step": "H2* → 2 H*", "note": "Its top is the highest of several saddles.", "rev-vdW-DF2": [-0.57, 0.21, 8.8, 9.0, 9.2], "r²SCAN+rVV10": [-0.86, 0.01, 10.9, 10.8, 10.7], "optB88-vdW": [-0.44, 0.33, 7.5, 8.0, 8.3], "RPBE": [-0.36, 0.38, 6.9, 7.5, 7.9], "bonds_at_the_saddle": "H–H 1.26 Å", "log10_prefactor": 10.9}], "(Cp)*": [{"step": "(Cp)* → cyclo[CCHCHCHCH]* + H*", "rev-vdW-DF2": [0.32, 1.06, 4.3, 6.1, 7.4], "r²SCAN+rVV10": [0.31, 1.13, 3.6, 5.5, 6.9], "optB88-vdW": [0.28, 1.0, 5.0, 6.7, 7.9], "RPBE": [0.35, 0.89, 6.2, 7.7, 8.7], "bonds_at_the_saddle": "C–H 1.81 Å", "log10_prefactor": 15.5}], "NO*": [{"step": "NO* → N* + O*", "values": "as above"}, {"step": "NO* → NO(g)", "rev-vdW-DF2": [2.03, 2.03, -4.4, -0.8, 1.8], "r²SCAN+rVV10": [2.14, 2.14, -5.6, -1.7, 1.0], "optB88-vdW": [2.07, 2.07, -4.8, -1.1, 1.5], "RPBE": [1.06, 1.06, 5.9, 7.8, 9.1], "log10_prefactor": 17.1}], "CH3*": [{"step": "CH3* → CH2* + H*", "values": "as above"}, {"step": "CH3* → CH3(g)", "values": "as above"}]}, "the_precursor_alone": {"about": "One dose and purge of the precursor on the clean face at 400 °C, in rev-vdW-DF2's simulation.", "gases_given_off_less_taken_up_per_nm2": {"H2(g)": 2.7, "NiCp(NO)(g)": -2.4, "N2(g)": 0.02, "HCN(g)": 0.0098, "CpH(g)": 0.0068}, "left_on_each_nm2": {"O*": 2.4, "N*": 2.3, "CCHCHCHC*": 1.4, "CCHCHCC*": 0.76, "cyclo[CCCHCHCH]*": 0.19}, "one_of_its_routes": "3/2 NiAl(s) + NiCp(NO)(g) → 1/2 Ni5Al3(s) + CCHCHCHC* + H2(g) + N* + O*", "steps": [{"step": "NiCp(NO)(g) → NiCp(NO)*", "values": "as above"}, {"step": "NiCp(NO)* → Ni(Cp)* + NO*", "values": "as above"}, {"step": "Ni(Cp)* → Ni* + (Cp)*", "values": "as above"}, {"step": "(Cp)* → cyclo[CCHCHCHCH]* + H*", "values": "as above"}, {"step": "cyclo[CCHCHCHCH]* → cyclo[CCCHCHCH]* + H*", "rev-vdW-DF2": [0.14, 0.7, 6.8, 8.0, 8.8], "r²SCAN+rVV10": [0.0, 0.71, 6.7, 7.9, 8.7], "optB88-vdW": [0.15, 0.69, 6.9, 8.0, 8.8], "RPBE": [0.01, 0.66, 7.3, 8.3, 9.1], "bonds_at_the_saddle": "C–H 1.69 Å", "log10_prefactor": 14.1}, {"step": "cyclo[CCCHCHCH]* → CCHCHCHC*", "rev-vdW-DF2": [-0.09, 0.7, 6.0, 7.2, 8.1], "r²SCAN+rVV10": [-0.18, 0.76, 5.3, 6.7, 7.6], "optB88-vdW": [-0.06, 0.7, 6.0, 7.3, 8.1], "RPBE": [-0.02, 0.78, 5.2, 6.6, 7.5], "bonds_at_the_saddle": "C–C 2.06 Å", "log10_prefactor": 13.4}, {"step": "NO* → N* + O*", "values": "as above"}, {"step": "2 H* → H2*", "values": "as above"}, {"step": "H2* → H2(g)", "values": "as above"}, {"step": "Ni* → Ni(s)", "values": "as above"}, {"step": "5/2 NiAl(s) → 1/2 Ni5Al3(s) + Al*", "times": "3/5", "reaction_energy_eV": {"rev-vdW-DF2": 1.19, "r²SCAN+rVV10": 1.42, "optB88-vdW": 1.12, "RPBE": 1.33}}, {"step": "2/3 Ni(s) + Al* → 1/3 Ni2Al3(s)", "times": "3/2", "reaction_energy_eV": {"rev-vdW-DF2": -1.22, "r²SCAN+rVV10": -1.33, "optB88-vdW": -1.2, "RPBE": -1.33}}, {"step": "5/9 Ni2Al3(s) → 2/9 Ni5Al3(s) + Al*", "times": "9/10", "reaction_energy_eV": {"rev-vdW-DF2": 0.91, "r²SCAN+rVV10": 1.05, "optB88-vdW": 0.9, "RPBE": 1.02}}]}, "by_thermodynamics": {"about": "Each reactant's most favourable overall reaction by itself or with the film, whatever its rate, among the calculated solids and this network's gases, by rev-vdW-DF2's free energy at 300 °C.", "NiCp(NO)": {"reaction": "17/3 NiAl(s) + NiCp(NO)(g) → 4/3 Ni5Al3(s) + 1/3 Al2O3(s) + AlN(s) + 15/4 C(s) + 5/4 CH4(g)", "electronic energy, and free energy at 200, 300 and 400 °C with each gas at 1 bar, in eV": {"rev-vdW-DF2": [-9.3, -8.93, -8.85, -8.76], "r²SCAN+rVV10": [-9.83, -9.46, -9.38, -9.3], "optB88-vdW": [-9.89, -9.52, -9.44, -9.35], "RPBE": [-7.26, -6.89, -6.81, -6.72]}, "agreement": "The functionals agree on the sign at 300 °C, where they differ by up to 2.63 eV, or 31% of its mean size."}, "Al(CH3)3": {"reaction": "2 NiAl(s) + Al(CH3)3(g) → Ni2Al3(s) + 3/4 C(s) + 9/4 CH4(g)", "electronic energy, and free energy at 200, 300 and 400 °C with each gas at 1 bar, in eV": {"rev-vdW-DF2": [-1.76, -2.04, -2.1, -2.16], "r²SCAN+rVV10": [-1.78, -2.06, -2.12, -2.18], "optB88-vdW": [-1.71, -1.98, -2.04, -2.1], "RPBE": [-1.58, -1.86, -1.92, -1.98]}, "agreement": "The functionals agree on the sign at 300 °C, where they differ by up to 0.20 eV, or 10% of its mean size."}, "H2": "none"}, "decomposition_in_the_gas": {"method": "Single points in Gaussian bases in our DFT code, on PBE0-D3(BJ) structures, for the single steps that a search with the learned potential OrbMol-v2 found likeliest. Saddles have transition-state theory's rates, and bonds that break without one a ceiling, from rejoining at every collision. The rates are for 10 Pa of the vapour in 100 Pa of N2, and are forward ones alone, so less is lost where the products rejoin. Surfaces, chains and routes of several steps aren't counted, and can be far faster. Against 5 measured rates of silanes' and aluminium alkyls' eliminations at high pressure, the rates were off by a mean factor of 18.1 in ωB97M-V, 19.8 in PBE0-D3(BJ) and 86.0 in r²SCAN-D4. As free-energy barriers, in ωB97M-V, 8 differences between them of over 0.2 eV (0.68 on average) were 29% off, and 100% had the right sign. So ωB97M-V missed our pass mark (tenfold, with differences under 50% off and 85% right in sign). No transition metal's rate was checked, nor the slowing at low pressure. These rates aren't in the simulation.", "NiCp(NO)": {"fastest_at_400_°C": "NiCp(NO) → NiCp + NO", "doubts": ["Some of these results are doubtful; see the notes after them."], "log10 of a ceiling on the calculated channels' forward rate per second at 200, 300 and 400 °C": {"ωB97M-V": [-5.5, -1.3, 1.3], "PBE0-D3(BJ)": [-10.2, -5.0, -1.4], "r²SCAN-D4": [-22.2, -14.8, -9.7], "ωB97M(2)": [-17.9, -11.3, -6.7], "CCSD(T)": [-17.3, -10.8, -6.3]}, "notes_on_the_results": {"doubts": ["ωB97M-V's energy of NiCp(NO) → NiCp + NO is 108 kJ/mol below CCSD(T)'s 351 (both electronic), so the main value is unsure."]}}, "Al(CH3)3": {"fastest_at_400_°C": "Al(CH3)3 → Al(CH3)2 + CH3", "log10 of a ceiling on the calculated channels' forward rate per second at 200, 300 and 400 °C": {"ωB97M-V": [-21.6, -14.8, -9.9], "PBE0-D3(BJ)": [-18.9, -12.6, -8.1], "r²SCAN-D4": [-17.6, -11.4, -7.1], "ωB97M(2)": [-21.1, -14.3, -9.6], "CCSD(T)": [-20.3, -13.7, -9.0]}}, "H2": {"fastest_at_400_°C": "H2 → 2 H", "log10 of a ceiling on the calculated channels' forward rate per second at 200, 300 and 400 °C": {"ωB97M-V": [-39.8, -31.6, -25.8], "PBE0-D3(BJ)": [-38.0, -30.1, -24.5], "r²SCAN-D4": [-39.4, -31.3, -25.6], "ωB97M(2)": [-39.8, -31.6, -25.8], "CCSD(T)": [-40.2, -31.9, -26.1]}}}}, "simulated_growth": {"about": "Simulated every 25 °C. Growth is the metal's atoms a nm² in the last cycle, and counts from 0.15. It's unlimited, as in chemical vapour deposition, if it's over 30 or if a dose of the precursor by itself still deposits over a quarter as much after 200 to 1,900 s of it, on the shared steps, which lack any traps or routes that this cycle's add. That deposit may then still be changing, by tenfold or more. What one reactant deposits otherwise is named at about that share, and etching is a net loss of the metal. Such rates assume an endless supply of gas. Self-limited growth needn't be saturated, since the cycle may clear the residues that stop a reactant by itself. A window is where growth is self-limited, the metal's share of the deposit is within 9 at.% of the film's, the precursor doesn't go on depositing with its residues, and no foreign solid is named. One is named only if it's favoured at the end of every dose (in unlimited growth, of the precursor's), among the elements and the incomplete set of compounds, nearly all binary, that were calculated. The face also has to hold over one atom a nm² of each of its foreign elements, even if only in whole ligands, so a solid may be favoured within a window too. Of several, the one that gains most for each of its atoms is named, though another may be more stable. Wherever growth passed those tests as self-limited, up to five cycles were also run with the precursor's dose 100 times as long, and likewise with that of any co-reactant with Al or Zn. The precursor's part of a deposit is its metal, and that co-reactant's is all the rest. Unless that part was then under 4.5 atoms a nm², or under 7.5 times the usual growth, whole runs followed with the dose 10 and 100 times as long, and one that swings gives its mean. A rise from one length to the next is steep if each usual dose's length adds over 0.15 atoms a nm², and over a quarter of the usual growth. Growth doesn't count as self-limited where that part passes 45 atoms a nm² (80 for the precursor on a metal, with a co-reactant of Si or B, or with one of Al or Zn where the precursor alone deposits under 0.15) with or after a steep rise, even if it then levels off. Where the hundredfold dose gave under 45, but over 13.5 and over 22.5 times the usual growth, a dose 1,000 times as long was run too, which counts only if its own rise is steep. All those runs start from the clean face, which a longer dose can poison sooner, so a rise can be missed. The amounts are given up to 400 °C, and not for the further runs. All four functionals put every checked deposition from a halide, a carbonyl or RuO4 too far uphill, by about half of its enthalpy's mean size, so a lack of growth, or etching, may be false even where they agree.", "doubt": "The precursor's carbon has no sink in the model's main runs, so any that stays shuts the face, and limits the growth by assumption. A lack of deposition by the precursor alone, or a window's upper end, is therefore no sign that it's stable. In the other limit, if its carbon can also become graphite with no barrier, which may be too easy, the precursor alone still stops up to 650 °C in rev-vdW-DF2. Other residues, or fragments that don't reach bare C, can still shut the face, so that is no sign of stability either. Near or below the simulated amounts of O*, DFT's layers rebuild the face or react, so their saturation is unsure, and a real face may go on reacting.", "rev-vdW-DF2": {"outcomes": {"50 to 175 °C": "no growth of NiAl, with solid AlN favoured", "200 to 375 °C": "no growth of NiAl, with solid Al2O3 favoured", "400 °C": "the cycles deposit an excess of the co-reactant's metal, with solid Al2O3 favoured", "425 to 500 °C": "growth, off the film's composition, with solid Al2O3 favoured; the deposit rises steeply with a longer dose of Al(CH3)3, to several layers", "525 °C": "the cycles deposit an excess of the co-reactant's metal, off the film's composition, with solid Al2O3 favoured", "550 to 575 °C": "the cycles deposit an excess of the co-reactant's metal, off the film's composition, with solid Al2O3 favoured; a dose converts or removes nearly all of the main solid within reach, so the amounts may depend on that assumed depth", "600 to 650 °C": "the cycles deposit an excess of the co-reactant's metal, off the film's composition; a dose converts or removes nearly all of the main solid within reach, so the amounts may depend on that assumed depth"}, "°C": [100, 150, 200, 250, 300, 350, 400], "Ni in a cycle": [0, 0, 0, 0.023, 0.02, 0.019, 0.07], "Al in a cycle": [0, 0, 0.008, 0.035, 0.032, 0.064, 1.4], "Ni from the precursor alone, with no sink for its carbon": [0, 0, 0, 0, 0.024, 0, 0], "Ni from the precursor alone, if its residues can form solids, and its carbon graphite, with no barrier": [0, 0, 0, 0, 0.024, 0, 0.023], "still_changing_in_the_last_cycle": "225 and 275 to 350 °C", "earlier_cycles_that_did_grow_where_the_last_doesn't,_if_ten_or_more": {"300 °C": 22, "325 °C": 19, "350 °C": 16, "375 °C": 16}, "C left in broken ligands by its first dose": [0, 0, 0, 0.023, 0.61, 6.8, 12], "at_375_°C_where_the_cycles_give_no_growth": {"left_on_each_nm2": {"Al*": 13, "O*": 12, "Al(CH3)*": 6.4}, "most_limiting_step": "OH* + H* → H2O*, in the dose and purge of H2. Its barrier on the bare face is 1.05 eV. Made ten times faster both ways, it raises the growth a few cycles later from 0.033 to 0.064, the most of 44 tried that pile up no residue. Over the last 20 of 200 more cycles the mean growth is 0.12 with that haste, and 0.032 without."}}, "r²SCAN+rVV10": {"outcomes": {"50 °C": "no growth of NiAl, with solid AlN favoured", "75 °C": "no growth of NiAl", "100 to 175 °C": "no growth of NiAl, with solid AlN favoured", "200 to 350 °C": "no growth of NiAl, with solid Al2O3 favoured", "375 to 450 °C": "the cycles deposit an excess of the co-reactant's metal, with solid Al2O3 favoured", "475 °C": "growth, off the film's composition, with solid Al2O3 favoured; the co-reactant by itself, from the clean face, goes on depositing its own metal", "500 to 600 °C": "the cycles deposit an excess of the co-reactant's metal, off the film's composition, with solid Al2O3 favoured", "625 to 650 °C": "the cycles deposit an excess of the co-reactant's metal, off the film's composition"}, "°C": [100, 150, 200, 250, 300, 350, 400], "Ni in a cycle": [0, 0, 0, 0, 0.048, 0, 0.023], "Al in a cycle": [0, 0, 0, 0.0094, 0.14, 0.82, 1.9], "Ni from the precursor alone, with no sink for its carbon": [0, 0, 0, 0, 0.017, 0, 0], "Ni from the precursor alone, if its residues can form solids, and its carbon graphite, with no barrier": [0, 0, 0, 0, 0.017, 0, 0.018], "atoms from Al(CH3)3 alone, in one dose after a long exposure of the clean face": [0, 0, 0, 0, 0.015, 0.032, 0.066], "still_changing_in_the_last_cycle": "300 to 325 °C", "earlier_cycles_that_did_grow_where_the_last_doesn't,_if_ten_or_more": {"325 °C": 31, "350 °C": 20}, "C left in broken ligands by its first dose": [0, 0, 0, 0, 0.11, 1.9, 11], "at_350_°C_where_the_cycles_give_no_growth": {"left_on_each_nm2": {"Al*": 13, "O*": 13, "Al(CH3)*": 7.4}, "most_limiting_step": "OH* + H* → H2O*, in the dose and purge of H2. Its barrier on the bare face is 1.21 eV. Made ten times faster both ways, it raises the growth a few cycles later from 0.0048 to 0.022, the most of 45 tried that pile up no residue. Over the last 20 of 200 more cycles the mean growth is 0.036 with that haste, and 0.0048 without."}}, "optB88-vdW": {"outcomes": {"50 to 300 °C": "no growth of NiAl, with solid AlN favoured", "325 to 425 °C": "no growth of NiAl, with solid Al2O3 favoured", "450 to 500 °C": "the cycles deposit an excess of the co-reactant's metal, with solid Al2O3 favoured", "525 °C": "growth, off the film's composition, with solid Al2O3 favoured; the deposit rises steeply with a longer dose of Al(CH3)3, to several layers", "550 to 600 °C": "the cycles deposit an excess of the co-reactant's metal, off the film's composition, with solid Al2O3 favoured", "625 to 650 °C": "the cycles deposit an excess of the co-reactant's metal, off the film's composition, with solid Al2O3 favoured; a dose converts or removes nearly all of the main solid within reach, so the amounts may depend on that assumed depth"}, "°C": [100, 150, 200, 250, 300, 350, 400], "Ni in a cycle": [0, 0, 0, 0.018, 0.034, 0.0073, 0], "Al in a cycle": [0, 0, 0, 0.023, 0.051, 0.067, 0.25], "Ni from the precursor alone, with no sink for its carbon": [0, 0, 0, 0, 0.029, 0, 0.0058], "Ni from the precursor alone, if its residues can form solids, and its carbon graphite, with no barrier": [0, 0, 0, 0, 0.029, 0, 0.0092], "still_changing_in_the_last_cycle": "275 to 400 °C", "earlier_cycles_that_did_grow_where_the_last_doesn't,_if_ten_or_more": {"300 °C": 15, "325 °C": 14, "350 °C": 21, "375 °C": 19, "400 °C": 16}, "C left in broken ligands by its first dose": [0, 0, 0, 0.02, 0.53, 6.2, 12], "at_400_°C_where_the_cycles_give_no_growth": {"left_on_each_nm2": {"Al*": 13, "O*": 13, "Al(CH3)*": 6.3}, "most_limiting_step": "OH* + H* → H2O*, in the dose and purge of H2. Its barrier on the bare face is 1.06 eV. Made ten times faster both ways, it raises the growth a few cycles later from 0.0035 to 0.0075, the most of 5 tried that pile up no residue. Over the last 20 of 200 more cycles the mean growth is 0.016 with that haste, and 0.003 without."}}, "RPBE": {"outcomes": {"50 to 175 °C": "no growth of NiAl, with solid C favoured", "200 to 325 °C": "no growth of NiAl, with solid Al2O3 favoured", "350 to 375 °C": "no growth of NiAl, with solid Al2O3 favoured; the co-reactant by itself, from the clean face, goes on depositing its own metal", "400 to 475 °C": "the cycles deposit an excess of the co-reactant's metal, with solid Al2O3 favoured; the co-reactant by itself, from the clean face, goes on depositing its own metal", "500 to 525 °C": "growth, off the film's composition, with solid Al2O3 favoured; the co-reactant by itself, from the clean face, goes on depositing its own metal", "550 to 650 °C": "growth, off the film's composition; the co-reactant by itself, from the clean face, goes on depositing its own metal"}, "°C": [100, 150, 200, 250, 300, 350, 400], "Ni in a cycle": [0, 0, 0, 0, 0, 0.034, 0.04], "Al in a cycle": [0, 0, 0, 0.0054, 0.0079, 0.28, 1.1], "Ni from the precursor alone, with no sink for its carbon": [0, 0, 0, 0, 0, 0.013, 0.014], "Ni from the precursor alone, if its residues can form solids, and its carbon graphite, with no barrier": [0, 0, 0, 0, 0, 0.013, 0.017], "atoms from Al(CH3)3 alone, in one dose after a long exposure of the clean face": [0, 0, 0, 0, 0.013, 0.19, 0.16], "still_changing_in_the_last_cycle": "325 and 375 to 475 °C", "C left in broken ligands by its first dose": [0, 0, 0, 0, 0, 0.025, 0.37], "at_375_°C_where_the_cycles_give_no_growth": {"left_on_each_nm2": {"Al*": 13, "O*": 6.5, "Al(CH3)*": 4.1, "Ni(Cp)*": 0.18}, "most_limiting_step": "The face is still slowly filling with O, of which the doses remove less than they bring."}}, "rev-vdW-DF2, if every adsorbate crowds every other": {"50 to 300 °C": "no growth of NiAl, with solid AlN favoured", "325 to 475 °C": "no growth of NiAl, with solid Al2O3 favoured", "500 to 625 °C": "self-limited growth, off the film's composition, with solid Al2O3 favoured", "650 °C": "self-limited growth; a dose converts or removes nearly all of the main solid within reach, so the amounts may depend on that assumed depth"}}, "one_simulated_cycle": {"about": "Cycle 100 of rev-vdW-DF2's simulation at 425 °C, on each nm². Only the largest amounts are given.", "doses": [{"dose": "NiCp(NO)", "gases_given_off_less_taken_up": {"NiCp(NO)(g)": -0.15, "AlCp(g)": 0.12, "H2(g)": 0.048, "CH3(g)": 0.013}, "left_after_its_purge": {"Al*": 13, "O*": 11, "Al(CH3)*": 6.3, "N*": 0.14}, "change_in_solids": {"Al(s)": -0.53, "NiAl3(s)": 0.13}}, {"dose": "Al(CH3)3", "gases_given_off_less_taken_up": {"CH3(g)": 9.8, "Al(CH3)3(g)": -4.5, "H2(g)": 1.9, "AlH(CH3)2(g)": 0.85, "C2H2(g)": 0.16, "HCN(g)": 0.14, "CO(g)": 0.07}, "left_after_its_purge": {"Al*": 13, "O*": 11, "Al(CH3)*": 6.4, "CCHCHCC*": 0.28}, "change_in_solids": {"Al(s)": 3.5}}, {"dose": "H2", "gases_given_off_less_taken_up": {"H2(g)": -0.63, "AlCp(g)": 0.19, "C2H2(g)": 0.11, "CH3CCH(g)": 0.1, "H2O(g)": 0.08, "CH4(g)": 0.065, "CH3(g)": 0.038}, "left_after_its_purge": {"Al*": 13, "O*": 11, "Al(CH3)*": 6.3}, "change_in_solids": {"Al(s)": -0.08}}]}, "simulated_window_up_to_400_°C": {"rev-vdW-DF2": "none", "r²SCAN+rVV10": "none", "optB88-vdW": "none", "RPBE": "none", "agreement": "No functional has one.", "rev-vdW-DF2, if every adsorbate crowds every other": "none"}}